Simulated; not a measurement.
{"formula": "Y2Si2O7", "space_group": "C2/m", "property": "shifts of the vibrations at Γ with pressure", "method": {"name": "harmonic modes at Γ, from force constants by perturbation theory in r²SCAN, in cells with 2% less and more volume, with the shape and atoms relaxed", "program": "The DFT code, with our own scripts for the modes and their slopes", "known_error": "In our tests on 14 insulators without moments, half of 62 measured slopes, all under 10 cm⁻¹ per GPa, were met within 0.4, and nine in ten within 1.1."}, "notes": ["A Grüneisen parameter is −d ln ν/d ln V, and a slope is that times the frequency over the bulk modulus, both at zero pressure and 0 K.", "In our tests, two codes' Grüneisen parameters differed by up to 0.15 for lines above 170 cm⁻¹, and mostly by up to 0.4 for those from 90 to 150, and none under 90 was compared. For a line near 90 cm⁻¹ that pressure softens fast, they were −5.9 and −4.4.", "Polar modes are taken at their transverse frequencies.", "The cell's angles change too, so the axes' changes needn't add up to the volume's.", "The remaining notes are on the crystal's structure and ground state.", "The gap in r²SCAN is typically 20 to 30% too narrow, by our tests."], "structure": {"cell": {"a": 6.884, "b": 8.992, "c": 4.733, "beta": 101.81}, "sites": [["Y", "4g", 0, 0.3066, 0], ["Si", "4i", 0.2178, 0, 0.4127], ["O", "2c", 0, 0, 0.5], ["O", "4i", 0.3798, 0, 0.7143], ["O", "8j", 0.2357, 0.1489, 0.2224]], "relaxed_in": "r²SCAN", "starting_structure": "a measured one from the Crystallography Open Database"}, "values": {"highest_mode_slope_cm-1_per_GPa": 4.8, "highest_mode_gruneisen_parameter": 0.64, "least_gruneisen_parameter_of_modes_from_50_cm-1": -2.3, "modes": [{"frequency_cm-1": 111, "symmetry": "Bg", "allowed_in": "Raman", "gruneisen_parameter": -0.9, "slope_cm-1_per_GPa": -0.7, "kinetic_energy_and_motion": "Y 91%"}, {"frequency_cm-1": 163, "symmetry": "Bu", "allowed_in": "infrared", "gruneisen_parameter": -2.3, "slope_cm-1_per_GPa": -2.5, "kinetic_energy_and_motion": "O 92%; bends Si₂O₇ groups"}, {"frequency_cm-1": 282, "symmetry": "Ag", "allowed_in": "Raman", "gruneisen_parameter": 1.03, "slope_cm-1_per_GPa": 2.0, "kinetic_energy_and_motion": "O 64%, Y 31%; turns Si₂O₇ groups"}, {"frequency_cm-1": 363, "symmetry": "Ag", "allowed_in": "Raman", "gruneisen_parameter": 0.02, "slope_cm-1_per_GPa": 0.1, "kinetic_energy_and_motion": "O 90%; bends Si₂O₇ groups"}, {"frequency_cm-1": 414, "symmetry": "Ag", "allowed_in": "Raman", "gruneisen_parameter": 1.67, "slope_cm-1_per_GPa": 4.8, "kinetic_energy_and_motion": "O 84%; bends Si₂O₇ groups"}, {"frequency_cm-1": 480, "symmetry": "Ag", "allowed_in": "Raman", "gruneisen_parameter": 0.13, "slope_cm-1_per_GPa": 0.4, "kinetic_energy_and_motion": "O 57%, Si 40%; bends Si₂O₇ groups"}, {"frequency_cm-1": 659, "symmetry": "Ag", "allowed_in": "Raman", "gruneisen_parameter": 0.41, "slope_cm-1_per_GPa": 1.9, "kinetic_energy_and_motion": "Si 60%, O 40%; stretches Si–O symmetrically"}, {"frequency_cm-1": 914, "symmetry": "Ag", "allowed_in": "Raman", "gruneisen_parameter": 0.94, "slope_cm-1_per_GPa": 6.0, "kinetic_energy_and_motion": "O 71%, Si 29%; stretches Si–O"}, {"frequency_cm-1": 946, "symmetry": "Ag", "allowed_in": "Raman", "gruneisen_parameter": 1.06, "slope_cm-1_per_GPa": 6.9, "kinetic_energy_and_motion": "O 69%, Si 31%; stretches Si–O"}, {"frequency_cm-1": 1081, "symmetry": "Bu", "allowed_in": "infrared", "gruneisen_parameter": 0.64, "slope_cm-1_per_GPa": 4.8, "kinetic_energy_and_motion": "O 87%; stretches Si–O antisymmetrically"}], "other_modes_as_cm-1_and_gruneisen_parameter": [[139, -1.2], [183, -0.4], [193, -0.63], [219, 0.94], [220, -1.37], [226, 1.68], [267, 1.09], [318, 2.55], [352, 2.37], [378, -0.11], [399, 1.79], [471, 0.27], [489, 0.69], [491, 0.6], [517, 0.82], [552, 1.08], [843, 0.99], [883, 1.08], [908, 1.19], [917, 1.03]], "bulk_modulus_GPa": 145, "percent_change_of_axes_for_1_percent_of_volume": {"a": 0.2, "b": 0.47, "c": 0.38}}, "measured": ["Measured on Y2Si2O7 (γ, P21/c): bulk modulus 112 GPa (ceramic)."], "ground_state": {"method": "r²SCAN", "program": "dft", "energy_above_hull_meV_per_atom": 0, "magnetic_order": "none"}, "notes_on_the_results": {"notes": ["A separate calculation of its harmonic spectrum, by frozen waves, found no imaginary mode at its own wavevectors."]}, "run_times": {"this_property": ["r²SCAN relaxation in a fixed cell, 7 runs (11 atoms, 288 k-points): from 9 s (4 steps) to 28 s (6 steps) on 16 vCPUs, summing to 1.9 min.", "r²SCAN DFPT Γ-point phonons with their ground state, 3 runs (11 atoms, 75 k-points): 57 to 70 s each on 16 vCPUs (AMD EPYC), summing to 3.2 min.", "Together these used 82 vCPU-minutes."]}}